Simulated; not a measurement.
{"formula": "RbBaPS4", "space_group": "Pnma", "property": "infrared spectrum", "method": {"name": "r²SCAN+rVV10, from the harmonic vibrations at Γ and the Born charges, with the response to a field in r²SCAN", "program": "dft", "known_error": "In our tests of r²SCAN on 200 measured infrared and Raman lines of 41 crystals, half of the frequencies were within 1.6% and nine in ten within 7%, soft ones worst, but no intensity was compared with a measurement."}, "notes": ["By symmetry, the optical modes are 13Ag + 8B1g + 13B2g + 8B3g, seen in Raman spectra alone; 12B1u + 7B2u + 12B3u, seen in infrared spectra alone; and 8Au, seen in neither.", "Only a few kinds of bond are examined in naming a mode's motion, so it may also stretch others.", "The lines are at their harmonic, transverse frequencies. Stability away from Γ wasn't calculated. Intensities are areas, averaged over directions and for a mole of the formula as it's written. A relative one has the largest as 100, and is null where symmetry forbids the line. Brackets give the direction of the field that is absorbed. Only the main shares of the kinetic energy are given.", "The remaining notes are on the crystal's structure and ground state.", "The gap in r²SCAN+rVV10 is typically 20 to 30% too narrow, by our tests."], "structure": {"cell": {"a": 11.433, "b": 6.711, "c": 10.051}, "sites": [["Rb", "4c", 0.0853, 0.25, 0.1558], ["Ba", "4c", 0.1496, 0.25, 0.6041], ["P", "4c", 0.3153, 0.25, 0.892], ["S", "4c", 0.4095, 0.25, 0.0658], ["S", "4c", 0.4202, 0.25, 0.7266], ["S", "8d", 0.213, 0.0018, 0.8831]], "relaxed_in": "r²SCAN+rVV10", "starting_structure": "a calculated one from the Materials Project"}, "values": {"infrared_active_lines": 31, "strongest_line_cm-1": 555, "its_intensity_km_per_mol": 486, "total_intensity_km_per_mol": 1743, "highest_polar_longitudinal_frequency_cm-1": 589, "lines": [{"frequency_cm-1": 33, "symmetry": "Au", "relative_intensity": null, "raman_active": false, "kinetic_energy": "Rb 52%, S 46%"}, {"frequency_cm-1": 34, "symmetry": "B1g", "relative_intensity": null, "raman_active": true, "kinetic_energy": "S 45%, Rb 42%"}, {"frequency_cm-1": 35, "symmetry": "Ag", "relative_intensity": null, "raman_active": true, "kinetic_energy": "Rb 75%"}, {"frequency_cm-1": 36, "symmetry": "B3g", "relative_intensity": null, "raman_active": true, "kinetic_energy": "Ba 39%, S 28%, Rb 27%"}, {"frequency_cm-1": 38, "symmetry": "B3u (∥ a)", "relative_intensity": 3, "raman_active": false, "kinetic_energy": "Rb 85%"}, {"frequency_cm-1": 40, "symmetry": "B2g", "relative_intensity": null, "raman_active": true, "kinetic_energy": "Rb 96%"}, {"frequency_cm-1": 41, "symmetry": "B1u (∥ c)", "relative_intensity": 0, "raman_active": false, "kinetic_energy": "Rb 91%"}, {"frequency_cm-1": 49, "symmetry": "Ag", "relative_intensity": null, "raman_active": true, "kinetic_energy": "Rb 48%, S 26%, Ba 20%"}, {"frequency_cm-1": 54, "symmetry": "B3g", "relative_intensity": null, "raman_active": true, "kinetic_energy": "S 54%, Rb 24%, Ba 21%"}, {"frequency_cm-1": 54, "symmetry": "B2u (∥ b)", "relative_intensity": 0, "raman_active": false, "kinetic_energy": "S 64%, Rb 28%", "motion": "turns PS₄ groups"}, {"frequency_cm-1": 56, "symmetry": "Au", "relative_intensity": null, "raman_active": false, "kinetic_energy": "Ba 59%, S 32%"}, {"frequency_cm-1": 65, "symmetry": "Ag", "relative_intensity": null, "raman_active": true, "kinetic_energy": "Ba 44%, S 33%"}, {"frequency_cm-1": 66, "symmetry": "B1g", "relative_intensity": null, "raman_active": true, "kinetic_energy": "Ba 62%, S 19%"}, {"frequency_cm-1": 66, "symmetry": "B2g", "relative_intensity": null, "raman_active": true, "kinetic_energy": "Rb 80%"}, {"frequency_cm-1": 67, "symmetry": "B3u (∥ a)", "relative_intensity": 0, "raman_active": false, "kinetic_energy": "Rb 70%, Ba 19%"}, {"frequency_cm-1": 70, "symmetry": "B1u (∥ c)", "relative_intensity": 0, "raman_active": false, "kinetic_energy": "Rb 39%, Ba 34%, S 21%"}, {"frequency_cm-1": 71, "symmetry": "Ag", "relative_intensity": null, "raman_active": true, "kinetic_energy": "Rb 45%, Ba 44%"}, {"frequency_cm-1": 73, "symmetry": "B2u (∥ b)", "relative_intensity": 9, "raman_active": false, "kinetic_energy": "Ba 48%, S 38%"}, {"frequency_cm-1": 76, "symmetry": "B3g", "relative_intensity": null, "raman_active": true, "kinetic_energy": "S 52%, Ba 31%, Rb 15%"}, {"frequency_cm-1": 83, "symmetry": "B1u (∥ c)", "relative_intensity": 0, "raman_active": false, "kinetic_energy": "Rb 40%, Ba 27%, S 27%"}, {"frequency_cm-1": 84, "symmetry": "B1g", "relative_intensity": null, "raman_active": true, "kinetic_energy": "S 62%, Ba 20%"}, {"frequency_cm-1": 84, "symmetry": "Au", "relative_intensity": null, "raman_active": false, "kinetic_energy": "S 56%, Ba 34%"}, {"frequency_cm-1": 85, "symmetry": "B2g", "relative_intensity": null, "raman_active": true, "kinetic_energy": "Ba 72%, S 23%"}, {"frequency_cm-1": 89, "symmetry": "B2u (∥ b)", "relative_intensity": 10, "raman_active": false, "kinetic_energy": "S 63%, Rb 32%"}, {"frequency_cm-1": 94, "symmetry": "Ag", "relative_intensity": null, "raman_active": true, "kinetic_energy": "S 40%, Ba 31%, Rb 19%"}, {"frequency_cm-1": 95, "symmetry": "Au", "relative_intensity": null, "raman_active": false, "kinetic_energy": "S 56%, Rb 35%"}, {"frequency_cm-1": 97, "symmetry": "B3u (∥ a)", "relative_intensity": 0, "raman_active": false, "kinetic_energy": "Ba 63%, S 29%"}, {"frequency_cm-1": 98, "symmetry": "B3g", "relative_intensity": null, "raman_active": true, "kinetic_energy": "S 57%, Rb 29%"}, {"frequency_cm-1": 98, "symmetry": "B2g", "relative_intensity": null, "raman_active": true, "kinetic_energy": "Ba 61%, S 20%"}, {"frequency_cm-1": 99, "symmetry": "B3u (∥ a)", "relative_intensity": 9, "raman_active": false, "kinetic_energy": "S 47%, Ba 24%, Rb 20%"}, {"frequency_cm-1": 105, "symmetry": "B2g", "relative_intensity": null, "raman_active": true, "kinetic_energy": "S 55%, Ba 26%", "motion": "shifts PS₄ groups"}, {"frequency_cm-1": 106, "symmetry": "B1g", "relative_intensity": null, "raman_active": true, "kinetic_energy": "S 55%, Rb 31%"}, {"frequency_cm-1": 107, "symmetry": "B1u (∥ c)", "relative_intensity": 13, "raman_active": false, "kinetic_energy": "S 48%, Ba 40%"}, {"frequency_cm-1": 125, "symmetry": "B2u (∥ b)", "relative_intensity": 8, "raman_active": false, "kinetic_energy": "S 82%", "motion": "turns PS₄ groups"}, {"frequency_cm-1": 126, "symmetry": "B2g", "relative_intensity": null, "raman_active": true, "kinetic_energy": "S 76%"}, {"frequency_cm-1": 129, "symmetry": "B3u (∥ a)", "relative_intensity": 10, "raman_active": false, "kinetic_energy": "S 71%, Ba 26%", "motion": "turns PS₄ groups"}, {"frequency_cm-1": 131, "symmetry": "Au", "relative_intensity": null, "raman_active": false, "kinetic_energy": "S 90%", "motion": "turns PS₄ groups"}, {"frequency_cm-1": 132, "symmetry": "Ag", "relative_intensity": null, "raman_active": true, "kinetic_energy": "S 54%, Ba 32%", "motion": "shifts PS₄ groups"}, {"frequency_cm-1": 132, "symmetry": "B3g", "relative_intensity": null, "raman_active": true, "kinetic_energy": "S 90%", "motion": "turns PS₄ groups"}, {"frequency_cm-1": 136, "symmetry": "B1g", "relative_intensity": null, "raman_active": true, "kinetic_energy": "S 97%", "motion": "turns PS₄ groups"}, {"frequency_cm-1": 141, "symmetry": "B1u (∥ c)", "relative_intensity": 4, "raman_active": false, "kinetic_energy": "S 59%, Ba 31%"}, {"frequency_cm-1": 147, "symmetry": "B1u (∥ c)", "relative_intensity": 11, "raman_active": false, "kinetic_energy": "S 67%, Ba 23%"}, {"frequency_cm-1": 150, "symmetry": "B3u (∥ a)", "relative_intensity": 7, "raman_active": false, "kinetic_energy": "S 60%, Ba 23%, P 17%"}, {"frequency_cm-1": 153, "symmetry": "B2g", "relative_intensity": null, "raman_active": true, "kinetic_energy": "S 70%, Ba 17%"}, {"frequency_cm-1": 154, "symmetry": "Ag", "relative_intensity": null, "raman_active": true, "kinetic_energy": "S 88%", "motion": "turns PS₄ groups"}, {"frequency_cm-1": 204, "symmetry": "Au", "relative_intensity": null, "raman_active": false, "kinetic_energy": "S 99%", "motion": "bends PS₄ groups"}, {"frequency_cm-1": 205, "symmetry": "B1g", "relative_intensity": null, "raman_active": true, "kinetic_energy": "S 99%", "motion": "bends PS₄ groups"}, {"frequency_cm-1": 207, "symmetry": "B2u (∥ b)", "relative_intensity": 2, "raman_active": false, "kinetic_energy": "S 98%", "motion": "bends PS₄ groups"}, {"frequency_cm-1": 211, "symmetry": "B3g", "relative_intensity": null, "raman_active": true, "kinetic_energy": "S 98%", "motion": "bends PS₄ groups"}, {"frequency_cm-1": 218, "symmetry": "B2g", "relative_intensity": null, "raman_active": true, "kinetic_energy": "S 96%", "motion": "bends PS₄ groups"}, {"frequency_cm-1": 218, "symmetry": "Ag", "relative_intensity": null, "raman_active": true, "kinetic_energy": "S 93%", "motion": "bends PS₄ groups"}, {"frequency_cm-1": 219, "symmetry": "B3u (∥ a)", "relative_intensity": 3, "raman_active": false, "kinetic_energy": "S 98%", "motion": "bends PS₄ groups"}, {"frequency_cm-1": 223, "symmetry": "B1u (∥ c)", "relative_intensity": 0, "raman_active": false, "kinetic_energy": "S 98%", "motion": "bends PS₄ groups"}, {"frequency_cm-1": 259, "symmetry": "Ag", "relative_intensity": null, "raman_active": true, "kinetic_energy": "S 84%, P 15%", "motion": "bends PS₄ groups"}, {"frequency_cm-1": 259, "symmetry": "B1g", "relative_intensity": null, "raman_active": true, "kinetic_energy": "S 84%, P 16%", "motion": "bends PS₄ groups"}, {"frequency_cm-1": 259, "symmetry": "B1u (∥ c)", "relative_intensity": 0, "raman_active": false, "kinetic_energy": "S 85%", "motion": "bends PS₄ groups"}, {"frequency_cm-1": 260, "symmetry": "B3g", "relative_intensity": null, "raman_active": true, "kinetic_energy": "S 85%", "motion": "bends PS₄ groups"}, {"frequency_cm-1": 260, "symmetry": "Au", "relative_intensity": null, "raman_active": false, "kinetic_energy": "S 84%, P 16%", "motion": "bends PS₄ groups"}, {"frequency_cm-1": 261, "symmetry": "B2u (∥ b)", "relative_intensity": 5, "raman_active": false, "kinetic_energy": "S 84%, P 16%", "motion": "bends PS₄ groups"}, {"frequency_cm-1": 261, "symmetry": "B2g", "relative_intensity": null, "raman_active": true, "kinetic_energy": "S 85%", "motion": "bends PS₄ groups"}, {"frequency_cm-1": 264, "symmetry": "B3u (∥ a)", "relative_intensity": 3, "raman_active": false, "kinetic_energy": "S 85%", "motion": "bends PS₄ groups"}, {"frequency_cm-1": 285, "symmetry": "Ag", "relative_intensity": null, "raman_active": true, "kinetic_energy": "S 89%", "motion": "bends PS₄ groups"}, {"frequency_cm-1": 286, "symmetry": "B1u (∥ c)", "relative_intensity": 7, "raman_active": false, "kinetic_energy": "S 88%", "motion": "bends PS₄ groups"}, {"frequency_cm-1": 292, "symmetry": "B3u (∥ a)", "relative_intensity": 3, "raman_active": false, "kinetic_energy": "S 88%", "motion": "bends PS₄ groups"}, {"frequency_cm-1": 295, "symmetry": "B2g", "relative_intensity": null, "raman_active": true, "kinetic_energy": "S 91%", "motion": "bends PS₄ groups"}, {"frequency_cm-1": 423, "symmetry": "B2g", "relative_intensity": null, "raman_active": true, "kinetic_energy": "S 100%", "motion": "stretches P–S symmetrically"}, {"frequency_cm-1": 424, "symmetry": "B3u (∥ a)", "relative_intensity": 0, "raman_active": false, "kinetic_energy": "S 100%", "motion": "stretches P–S symmetrically"}, {"frequency_cm-1": 425, "symmetry": "Ag", "relative_intensity": null, "raman_active": true, "kinetic_energy": "S 99%", "motion": "stretches P–S symmetrically"}, {"frequency_cm-1": 426, "symmetry": "B1u (∥ c)", "relative_intensity": 0, "raman_active": false, "kinetic_energy": "S 100%", "motion": "stretches P–S symmetrically"}, {"frequency_cm-1": 543, "symmetry": "Ag", "relative_intensity": null, "raman_active": true, "kinetic_energy": "P 63%, S 37%", "motion": "stretches P–S antisymmetrically"}, {"frequency_cm-1": 552, "symmetry": "B1g", "relative_intensity": null, "raman_active": true, "kinetic_energy": "P 62%, S 38%", "motion": "stretches P–S antisymmetrically"}, {"frequency_cm-1": 553, "symmetry": "B2g", "relative_intensity": null, "raman_active": true, "kinetic_energy": "P 64%, S 36%", "motion": "stretches P–S antisymmetrically"}, {"frequency_cm-1": 553, "symmetry": "Au", "relative_intensity": null, "raman_active": false, "kinetic_energy": "P 63%, S 37%", "motion": "stretches P–S antisymmetrically"}, {"frequency_cm-1": 555, "symmetry": "B2u (∥ b)", "relative_intensity": 100, "raman_active": false, "kinetic_energy": "P 63%, S 37%", "motion": "stretches P–S antisymmetrically"}, {"frequency_cm-1": 555, "symmetry": "B1u (∥ c)", "relative_intensity": 15, "raman_active": false, "kinetic_energy": "P 64%, S 36%", "motion": "stretches P–S antisymmetrically"}, {"frequency_cm-1": 555, "symmetry": "B3u (∥ a)", "relative_intensity": 18, "raman_active": false, "kinetic_energy": "P 63%, S 37%", "motion": "stretches P–S antisymmetrically"}, {"frequency_cm-1": 558, "symmetry": "B3g", "relative_intensity": null, "raman_active": true, "kinetic_energy": "P 64%, S 36%", "motion": "stretches P–S antisymmetrically"}, {"frequency_cm-1": 560, "symmetry": "B1u (∥ c)", "relative_intensity": 59, "raman_active": false, "kinetic_energy": "P 64%, S 36%", "motion": "stretches P–S antisymmetrically"}, {"frequency_cm-1": 561, "symmetry": "Ag", "relative_intensity": null, "raman_active": true, "kinetic_energy": "P 66%, S 34%", "motion": "stretches P–S antisymmetrically"}, {"frequency_cm-1": 570, "symmetry": "B3u (∥ a)", "relative_intensity": 53, "raman_active": false, "kinetic_energy": "P 64%, S 36%", "motion": "stretches P–S antisymmetrically"}, {"frequency_cm-1": 584, "symmetry": "B2g", "relative_intensity": null, "raman_active": true, "kinetic_energy": "P 62%, S 37%", "motion": "stretches P–S antisymmetrically"}]}, "ground_state": {"method": "r²SCAN+rVV10", "program": "dft", "energy_above_hull_meV_per_atom": 0, "magnetic_order": "none"}, "notes_on_the_results": {"notes": ["The Born charges, as means over directions and each element's atoms, are 1.32 for Rb, 2.52 for Ba, 2.41 for P and −1.56 for S. A line's dipole needn't follow from the mean Born charges, since their principal values run from −2.35 to −0.88 for S."]}, "run_times": {"this_property": ["r²SCAN+rVV10 finite-difference Γ-point phonons with their ground state (28 atoms, 24 k-points): 4.6 min on 16 vCPUs (AMD EPYC).", "r²SCAN DFPT permittivity and Born charges with their ground state (28 atoms, 24 k-points, further k-points of its own for the field's response): 83 s on 16 vCPUs (AMD EPYC).", "Together these used 96 vCPU-minutes."]}}